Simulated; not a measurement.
{"material": "Ag on AlN(000-1)", "family": "contacts to nitride semiconductors", "design": {"semiconductor": "AlN", "face": "(000-1)", "contact": "Ag"}, "name": "Ag on AlN(000-1)", "semiconductor": "AlN", "semiconductor_face": "(000-1)", "contact": "Ag", "contact_structure": "fcc", "contact_space_group": "Fm-3m", "spin": "none, so any magnetic order is left out", "terminating_element": null, "segregated_element": null, "method": "Periodic cells of alternating semiconductor and contact, each with two interfaces and its own orientation of the contact, which takes the strain. The learned potential PET-MAD chose each cell's endings and arrangement. Our DFT code then relaxed all but the semiconductor's middle in r²SCAN (PAW, 480 eV). A barrier joins r²SCAN's Fermi level to the bulk's HSE06 band edges through the electrostatic potential in that middle, with spin–orbit coupling in the valence edge. It is the named face's, and the interface energy is the mean of that face's and the opposite one's. The interface energy is against the bulk semiconductor and the strained contact, whose strain energy is the learned potential's, at the chemical potentials given, which are in the middle of any range that is left free, and against the pure element for any added atoms. That with no reservoir has each cell at the potentials that favour it least, of those that the two crystals allow. A relaxation has settled once its forces are under 0.12 eV/Å and the next step promises under 0.03 eV, or once they are under 0.35 eV/Å and two steps have gained under 0.03 eV.", "check_against_measurements": {"summary": "This method failed its comparison with measurements on such contacts. Against published electron barriers of 13 contacts on GaN and AlN, it was 1.16 eV off (root mean square), though studies of n-type and p-type layers differ by more than that among themselves. Within one study, the difference between two contacts was 1.00 eV off, which is worse than the 0.42 eV of predicting none. AlGaN₂, BN, most compounds and interface energies are unchecked. That comparison came before the search was made to favour stoichiometric faces, and a rerun of most of its cases was still worse than predicting none. The calculated gaps of GaN and AlN are 3.15 and 5.61 eV, against a measured 3.43 (Liu et al., MRS Proceedings) and 6.02 (Physical Review B 82, 075208, 2010). So these values are this method's, and aren't known to be a real contact's.", "properties": {}}, "notes": ["on this polar face the barrier is rough, as the potential's slope in the semiconductor's middle is followed in a straight line to the face", "every interface is clean and at 0 K; the search lets the outer 3 to 4 Å of each crystal mix, which for a reactive metal can take up most or all of the contact, as that may be only 11 Å thick", "the search is short and can miss the lowest arrangement, and the barriers have no image lowering or band bending", "the k-mesh is shifted to leave out the zone's centre, so states at a band's very edge aren't sampled; a negative barrier means that the Fermi level lies in the band, and its size is rough", "VASP supplied the band edges' small steps from the k-mesh to the true extrema, and the spin–orbit shift", "in choosing the cells, any more or less N than a stoichiometric face has was priced at whichever end of the semiconductor's range of chemical potentials favours it least", "the search could add or remove outer atoms, so the element that meets the contact needn't be the one that usually ends this face"], "caution": "Some of these results are doubtful; see the notes after them.", "electron_barrier_eV": 5.19, "hole_barrier_eV": 0.41, "hse06_band_gap_eV": 5.61, "interface_energy_J_per_m2": 2.26, "interface_energy_with_no_reservoir_J_per_m2": 2.26, "values_are": "means over the cells", "cells_without_a_result": 0, "barrier_standard_error_eV": 0.14, "barrier_standard_error_is": "from the 0.27 eV by which such a contact's cells usually scatter", "chemical_potentials_against_the_elements_eV": {"Al": -1.63, "N": -1.63, "Ag": 0.0}, "cells": [{"contact_face": "(111)", "contact_strains_percent": [7.0, 7.0], "area_angstrom2": 25.1, "formula": "Ag18Al27N27", "electron_barrier_eV": 5.27, "hole_barrier_eV": 0.34, "interface_energy_J_per_m2": 2.09, "rough_electron_barrier_at_the_opposite_face_eV": 2.29, "k_mesh": [6, 6, 1], "largest_force_eV_per_angstrom": 0.089, "relaxation_settled": true, "thickest_mixed_layer_angstrom": 0.0, "contact_atoms": 18, "contact_atoms_over_3.6_angstrom_from_the_semiconductors": 12, "structure_from_the_learned_potential": {"lattice_angstrom": [[4.659, 2.69, 0.0], [-4.659, 2.69, 0.0], [3.135, -0.002, 36.269]], "species": ["Ag", "Ag", "Ag", "Ag", "Ag", "Ag", "Al", "Al", "Al", "N", "N", "N", "Al", "Al", "Al", "N", "N", "N", "Al", "Al", "Al", "N", "N", "N", "Al", "Al", "Al", "N", "N", "N", "Al", "Al", "Al", "N", "N", "N", "Al", "Al", "Al", "N", "N", "N", "Al", "Al", "Al", "N", "N", "N", "Al", "Al", "Al", "N", "N", "N", "Al", "Al", "Al", "N", "N", "N", "Ag", "Ag", "Ag", "Ag", "Ag", "Ag", "Ag", "Ag", "Ag", "Ag", "Ag", "Ag"], "cartesian_positions_angstrom": [[1.523, 2.686, -14.928], [-0.03, 5.376, -14.927], [-1.583, 2.686, -14.926], [1.516, 4.478, -12.648], [-0.033, 1.789, -12.648], [3.071, 1.791, -12.648], [-1.552, 2.688, -10.273], [4.66, 2.688, -10.273], [1.554, 2.689, -10.273], [0.001, 3.585, -9.672], [3.107, 3.585, -9.672], [-3.105, 3.585, -9.672], [3.106, 3.587, -7.739], [0.001, 3.586, -7.739], [1.553, 0.896, -7.739], [-0.0, -0.0, -7.181], [1.554, 2.689, -7.181], [-1.552, 2.69, -7.181], [-1.552, 2.69, -5.262], [0.001, 0.0, -5.262], [1.554, 2.689, -5.262], [1.553, 0.896, -4.691], [-1.553, 0.896, -4.691], [0.0, 3.586, -4.691], [1.553, 0.897, -2.781], [-1.553, 0.897, -2.781], [0.0, 3.586, -2.781], [-1.553, 2.69, -2.193], [0.0, 0.0, -2.193], [1.553, 2.69, -2.193], [-1.553, 2.69, -0.294], [0.0, 0.0, -0.294], [1.553, 2.69, -0.294], [1.553, 0.897, 0.294], [-1.553, 0.897, 0.294], [0.0, 3.586, 0.294], [1.553, 0.897, 2.193], [-1.553, 0.897, 2.193], [0.0, 3.586, 2.193], [-1.553, 2.69, 2.781], [0.0, 0.0, 2.781], [1.553, 2.69, 2.781], [-1.552, 2.69, 4.691], [0.001, -0.001, 4.691], [1.554, 2.69, 4.691], [1.553, 0.896, 5.264], [-1.552, 0.896, 5.264], [0.0, 3.585, 5.264], [1.554, 0.896, 7.179], [0.001, 3.587, 7.179], [-1.552, 0.896, 7.179], [-1.552, 2.689, 7.738], [1.553, 2.689, 7.738], [0.0, -0.0, 7.738], [-1.552, 2.687, 9.668], [1.555, 2.688, 9.668], [0.002, 5.377, 9.668], [0.001, 3.584, 10.168], [-3.104, 3.585, 10.168], [3.108, 3.584, 10.168], [-0.004, 3.59, 12.357], [-1.558, 0.902, 12.357], [1.549, 0.902, 12.357], [-0.003, -0.0, 14.572], [-1.556, 2.69, 14.573], [1.55, 2.69, 14.574], [3.104, 1.791, 16.831], [-0.003, 1.79, 16.831], [-3.109, 1.791, 16.831], [-1.555, 0.892, 19.09], [-0.001, 3.582, 19.09], [1.552, 0.893, 19.09]]}, "structure_relaxed_in_r2scan": {"lattice_angstrom": [[4.659, 2.69, 0.0], [-4.659, 2.69, 0.0], [3.129, 0.032, 36.116]], "species": ["Ag", "Ag", "Ag", "Ag", "Ag", "Ag", "Al", "Al", "Al", "N", "N", "N", "Al", "Al", "Al", "N", "N", "N", "Al", "Al", "Al", "N", "N", "N", "Al", "Al", "Al", "N", "N", "N", "Al", "Al", "Al", "N", "N", "N", "Al", "Al", "Al", "N", "N", "N", "Al", "Al", "Al", "N", "N", "N", "Al", "Al", "Al", "N", "N", "N", "Al", "Al", "Al", "N", "N", "N", "Ag", "Ag", "Ag", "Ag", "Ag", "Ag", "Ag", "Ag", "Ag", "Ag", "Ag", "Ag"], "cartesian_positions_angstrom": [[1.528, 2.66, -14.88], [-0.026, 5.35, -14.88], [-1.578, 2.66, -14.879], [1.528, 4.473, -12.622], [-0.023, 1.783, -12.622], [3.082, 1.783, -12.622], [-1.556, 2.695, -10.291], [4.656, 2.695, -10.291], [1.55, 2.695, -10.291], [-0.003, 3.592, -9.672], [3.103, 3.593, -9.672], [-3.109, 3.593, -9.672], [3.104, 3.591, -7.756], [-0.001, 3.591, -7.756], [1.552, 0.901, -7.756], [-0.001, 0.004, -7.181], [1.552, 2.694, -7.181], [-1.554, 2.694, -7.181], [-1.553, 2.692, -5.267], [-0.001, 0.002, -5.267], [1.553, 2.692, -5.267], [1.552, 0.898, -4.694], [-1.554, 0.899, -4.694], [0.0, 3.588, -4.694], [1.553, 0.897, -2.781], [-1.553, 0.897, -2.781], [0.0, 3.586, -2.781], [-1.553, 2.69, -2.193], [0.0, 0.0, -2.193], [1.553, 2.69, -2.193], [-1.553, 2.69, -0.294], [0.0, 0.0, -0.294], [1.553, 2.69, -0.294], [1.553, 0.897, 0.294], [-1.553, 0.897, 0.294], [0.0, 3.586, 0.294], [1.553, 0.897, 2.193], [-1.553, 0.897, 2.193], [0.0, 3.586, 2.193], [-1.553, 2.69, 2.781], [0.0, 0.0, 2.781], [1.553, 2.69, 2.781], [-1.553, 2.69, 4.696], [0.0, -0.0, 4.696], [1.553, 2.69, 4.696], [1.553, 0.897, 5.264], [-1.552, 0.896, 5.264], [-0.0, 3.586, 5.264], [1.553, 0.896, 7.181], [-0.0, 3.586, 7.181], [-1.553, 0.896, 7.181], [-1.553, 2.689, 7.745], [1.553, 2.689, 7.745], [0.0, -0.0, 7.745], [-1.553, 2.688, 9.67], [1.553, 2.689, 9.67], [0.0, 5.378, 9.67], [-0.0, 3.584, 10.181], [-3.106, 3.585, 10.181], [3.107, 3.585, 10.181], [-0.003, 3.588, 12.361], [-1.556, 0.899, 12.361], [1.55, 0.899, 12.361], [-0.003, -0.001, 14.574], [-1.556, 2.689, 14.575], [1.55, 2.689, 14.575], [3.104, 1.791, 16.811], [-0.003, 1.791, 16.81], [-3.109, 1.791, 16.811], [-1.556, 0.891, 19.031], [-0.002, 3.581, 19.031], [1.551, 0.892, 19.031]]}}, {"contact_face": "(311)", "contact_strains_percent": [7.0, -6.9], "area_angstrom2": 41.8, "formula": "Ag29Al45N45", "electron_barrier_eV": 5.3, "hole_barrier_eV": 0.31, "interface_energy_J_per_m2": 2.19, "rough_electron_barrier_at_the_opposite_face_eV": 2.16, "k_mesh": [6, 4, 1], "largest_force_eV_per_angstrom": 0.096, "relaxation_settled": true, "thickest_mixed_layer_angstrom": 0.0, "contact_atoms": 29, "contact_atoms_over_3.6_angstrom_from_the_semiconductors": 18, "structure_from_the_learned_potential": {"lattice_angstrom": [[4.659, 2.69, 0.0], [-6.212, 5.38, 0.0], [2.126, -3.207, 34.698]], "species": ["Ag", "Ag", "Ag", "Ag", "Ag", "Ag", "Ag", "Ag", "Ag", "Al", "Al", "Al", "Al", "Al", "N", "N", "N", "N", "N", "Al", "Al", "Al", "Al", "Al", "N", "N", "N", "N", "N", "Al", "Al", "Al", "Al", "Al", "N", "N", "N", "N", "N", "Al", "Al", "Al", "Al", "Al", "N", "N", "N", "N", "N", "Al", "Al", "Al", "Al", "Al", "N", "N", "N", "N", "N", "Al", "Al", "Al", "Al", "Al", "N", "N", "N", "N", "N", "Al", "Al", "Al", "Al", "Al", "N", "N", "N", "N", "N", "Al", "Al", "Al", "Al", "Al", "N", "N", "N", "N", "N", "Al", "Al", "Al", "Al", "Al", "N", "N", "N", "N", "N", "Ag", "Ag", "Ag", "Ag", "Ag", "Ag", "Ag", "Ag", "Ag", "Ag", "Ag", "Ag", "Ag", "Ag", "Ag", "Ag", "Ag", "Ag", "Ag", "Ag"], "cartesian_positions_angstrom": [[0.743, 0.882, -15.064], [-1.325, 2.679, -15.017], [-3.386, 4.485, -15.03], [1.048, 2.763, -12.912], [-1.067, 4.527, -12.801], [-3.094, 6.372, -12.819], [-5.184, 4.661, -12.685], [-3.16, 2.831, -12.652], [-1.044, 1.097, -12.609], [1.559, 2.689, -10.261], [-0.007, 5.383, -10.28], [-3.106, 5.38, -10.267], [-1.549, 2.692, -10.285], [-1.549, 8.061, -10.236], [-0.001, 3.586, -9.686], [1.554, 0.898, -9.668], [-3.104, 3.589, -9.68], [-1.554, 6.27, -9.658], [3.108, 3.588, -9.67], [-0.001, 3.587, -7.744], [1.556, 0.897, -7.732], [-3.105, 3.586, -7.74], [-1.553, 6.273, -7.729], [3.106, 3.589, -7.732], [-1.552, 2.691, -7.183], [-6.212, 5.38, -7.181], [0.003, 5.378, -7.183], [1.553, 2.692, -7.184], [-3.106, 5.376, -7.178], [-3.105, 5.378, -5.258], [-1.552, 2.69, -5.261], [0.002, 5.379, -5.261], [0.001, 0.0, -5.26], [1.553, 2.691, -5.261], [1.554, 0.897, -4.693], [-3.105, 3.585, -4.692], [-1.553, 6.276, -4.694], [3.106, 3.585, -4.694], [-0.001, 3.586, -4.692], [1.553, 0.897, -2.781], [-3.106, 3.586, -2.781], [-1.553, 6.276, -2.781], [3.106, 3.586, -2.781], [0.0, 3.586, -2.781], [-3.106, 5.38, -2.193], [-1.553, 2.69, -2.193], [0.0, 5.38, -2.193], [0.0, 0.0, -2.193], [1.553, 2.69, -2.193], [-3.106, 5.38, -0.294], [-1.553, 2.69, -0.294], [0.0, 5.38, -0.294], [0.0, 0.0, -0.294], [1.553, 2.69, -0.294], [1.553, 0.897, 0.294], [-3.106, 3.586, 0.294], [-1.553, 6.276, 0.294], [3.106, 3.586, 0.294], [0.0, 3.586, 0.294], [1.553, 0.897, 2.193], [-3.106, 3.586, 2.193], [-1.553, 6.276, 2.193], [3.106, 3.586, 2.193], [0.0, 3.586, 2.193], [-3.106, 5.38, 2.781], [-1.553, 2.69, 2.781], [0.0, 5.38, 2.781], [0.0, 0.0, 2.781], [1.553, 2.69, 2.781], [-3.105, 5.379, 4.691], [-1.553, 2.69, 4.693], [0.001, 5.379, 4.69], [0.0, -0.001, 4.692], [1.554, 2.689, 4.692], [1.553, 0.895, 5.264], [-3.107, 3.586, 5.266], [-1.553, 6.274, 5.264], [3.106, 3.586, 5.265], [0.001, 3.587, 5.263], [1.553, 0.896, 7.178], [0.001, 3.588, 7.177], [-3.106, 3.588, 7.184], [-1.553, 6.272, 7.178], [3.106, 3.584, 7.184], [-1.55, 2.691, 7.734], [-6.209, 5.374, 7.735], [-3.107, 5.382, 7.744], [1.549, 2.688, 7.739], [-0.0, 5.38, 7.745], [-1.545, 2.691, 9.662], [-6.206, 5.369, 9.663], [-3.107, 5.38, 9.677], [1.546, 2.684, 9.669], [-0.001, 5.378, 9.678], [3.107, 3.58, 10.132], [-1.555, 6.273, 10.189], [-3.101, 3.583, 10.161], [-4.663, 6.274, 10.179], [0.002, 3.588, 10.187], [3.133, 3.524, 12.287], [-2.967, 3.555, 12.329], [-1.626, 6.251, 12.402], [-4.765, 6.268, 12.368], [0.035, 3.72, 12.388], [0.264, 6.25, 14.664], [4.449, 2.666, 14.617], [2.305, 4.439, 14.68], [-3.78, 6.302, 14.918], [0.298, 2.653, 14.901], [-1.752, 4.484, 14.731], [2.634, 2.803, 17.042], [0.552, 4.581, 17.031], [-1.525, 6.362, 16.998], [-1.531, 2.888, 17.244], [-3.608, 4.656, 17.276], [0.546, 1.076, 17.296], [-1.24, 4.749, 19.402], [2.898, 1.171, 19.384], [0.837, 2.96, 19.419]]}, "structure_relaxed_in_r2scan": {"lattice_angstrom": [[4.659, 2.69, 0.0], [-6.212, 5.38, 0.0], [2.085, -3.19, 34.646]], "species": ["Ag", "Ag", "Ag", "Ag", "Ag", "Ag", "Ag", "Ag", "Ag", "Al", "Al", "Al", "Al", "Al", "N", "N", "N", "N", "N", "Al", "Al", "Al", "Al", "Al", "N", "N", "N", "N", "N", "Al", "Al", "Al", "Al", "Al", "N", "N", "N", "N", "N", "Al", "Al", "Al", "Al", "Al", "N", "N", "N", "N", "N", "Al", "Al", "Al", "Al", "Al", "N", "N", "N", "N", "N", "Al", "Al", "Al", "Al", "Al", "N", "N", "N", "N", "N", "Al", "Al", "Al", "Al", "Al", "N", "N", "N", "N", "N", "Al", "Al", "Al", "Al", "Al", "N", "N", "N", "N", "N", "Al", "Al", "Al", "Al", "Al", "N", "N", "N", "N", "N", "Ag", "Ag", "Ag", "Ag", "Ag", "Ag", "Ag", "Ag", "Ag", "Ag", "Ag", "Ag", "Ag", "Ag", "Ag", "Ag", "Ag", "Ag", "Ag", "Ag"], "cartesian_positions_angstrom": [[0.755, 0.879, -15.041], [-1.309, 2.68, -14.998], [-3.375, 4.479, -15.013], [1.034, 2.75, -12.909], [-1.057, 4.525, -12.777], [-3.091, 6.362, -12.828], [-5.188, 4.668, -12.668], [-3.16, 2.849, -12.652], [-1.071, 1.084, -12.62], [1.558, 2.697, -10.277], [-0.011, 5.384, -10.292], [-3.112, 5.38, -10.285], [-1.553, 2.695, -10.285], [-1.554, 8.064, -10.252], [-0.001, 3.588, -9.676], [1.553, 0.904, -9.67], [-3.11, 3.591, -9.671], [-1.561, 6.271, -9.656], [3.105, 3.592, -9.657], [-0.001, 3.588, -7.758], [1.555, 0.899, -7.752], [-3.108, 3.587, -7.753], [-1.554, 6.273, -7.747], [3.106, 3.591, -7.743], [-1.554, 2.694, -7.177], [-6.211, 5.38, -7.178], [0.0, 5.378, -7.177], [1.552, 2.692, -7.179], [-3.108, 5.379, -7.175], [-3.107, 5.38, -5.263], [-1.553, 2.692, -5.264], [0.0, 5.379, -5.265], [-0.0, 0.0, -5.265], [1.552, 2.69, -5.265], [1.552, 0.897, -4.693], [-3.106, 3.587, -4.692], [-1.553, 6.276, -4.694], [3.105, 3.588, -4.694], [0.0, 3.587, -4.692], [1.553, 0.897, -2.781], [-3.106, 3.586, -2.781], [-1.553, 6.276, -2.781], [3.106, 3.586, -2.781], [0.0, 3.586, -2.781], [-3.106, 5.38, -2.193], [-1.553, 2.69, -2.193], [0.0, 5.38, -2.193], [0.0, 0.0, -2.193], [1.553, 2.69, -2.193], [-3.106, 5.38, -0.294], [-1.553, 2.69, -0.294], [0.0, 5.38, -0.294], [0.0, 0.0, -0.294], [1.553, 2.69, -0.294], [1.553, 0.897, 0.294], [-3.106, 3.586, 0.294], [-1.553, 6.276, 0.294], [3.106, 3.586, 0.294], [0.0, 3.586, 0.294], [1.553, 0.897, 2.193], [-3.106, 3.586, 2.193], [-1.553, 6.276, 2.193], [3.106, 3.586, 2.193], [0.0, 3.586, 2.193], [-3.106, 5.38, 2.781], [-1.553, 2.69, 2.781], [0.0, 5.38, 2.781], [0.0, 0.0, 2.781], [1.553, 2.69, 2.781], [-3.106, 5.378, 4.695], [-1.553, 2.688, 4.697], [0.0, 5.38, 4.694], [-0.0, -0.001, 4.696], [1.553, 2.689, 4.696], [1.553, 0.895, 5.261], [-3.106, 3.585, 5.264], [-1.554, 6.274, 5.261], [3.106, 3.585, 5.264], [-0.0, 3.587, 5.26], [1.553, 0.895, 7.177], [-0.0, 3.587, 7.175], [-3.108, 3.586, 7.184], [-1.554, 6.272, 7.177], [3.106, 3.583, 7.183], [-1.551, 2.69, 7.737], [-6.209, 5.373, 7.738], [-3.107, 5.38, 7.746], [1.548, 2.688, 7.738], [-0.002, 5.378, 7.747], [-1.546, 2.692, 9.659], [-6.207, 5.37, 9.661], [-3.108, 5.382, 9.674], [1.544, 2.684, 9.662], [-0.002, 5.378, 9.677], [3.104, 3.582, 10.138], [-1.554, 6.273, 10.202], [-3.102, 3.584, 10.169], [-4.663, 6.274, 10.186], [0.001, 3.587, 10.197], [3.135, 3.49, 12.285], [-2.922, 3.549, 12.324], [-1.632, 6.233, 12.398], [-4.779, 6.269, 12.364], [0.06, 3.73, 12.388], [0.276, 6.252, 14.641], [4.462, 2.67, 14.611], [2.318, 4.446, 14.668], [-3.762, 6.293, 14.91], [0.317, 2.645, 14.897], [-1.73, 4.473, 14.739], [2.627, 2.801, 17.011], [0.546, 4.581, 17.004], [-1.529, 6.362, 16.968], [-1.533, 2.878, 17.247], [-3.61, 4.653, 17.265], [0.543, 1.072, 17.286], [-1.262, 4.756, 19.363], [2.882, 1.175, 19.347], [0.816, 2.966, 19.384]]}}, {"contact_face": "(311)", "contact_strains_percent": [-0.1, -4.3], "area_angstrom2": 66.8, "formula": "Ag48Al72N72", "electron_barrier_eV": 5.18, "hole_barrier_eV": 0.43, "interface_energy_J_per_m2": 2.51, "rough_electron_barrier_at_the_opposite_face_eV": 1.7, "k_mesh": [4, 4, 1], "largest_force_eV_per_angstrom": 0.098, "relaxation_settled": true, "thickest_mixed_layer_angstrom": 0.0, "contact_atoms": 48, "contact_atoms_over_3.6_angstrom_from_the_semiconductors": 31, "structure_from_the_learned_potential": {"lattice_angstrom": [[-3.106, 5.38, 0.0], [-7.765, -8.069, 0.0], [4.183, 3.12, 35.596]], "species": ["Ag", "Ag", "Ag", "Ag", "Ag", "Ag", "Ag", "Ag", "Ag", "Ag", "Ag", "Ag", "Ag", "Ag", "Ag", "Al", "Al", "Al", "Al", "Al", "Al", "Al", "Al", "N", "N", "N", "N", "N", "N", "N", "N", "Al", "Al", "Al", "Al", "Al", "Al", "Al", "Al", "N", "N", "N", "N", "N", "N", "N", "N", "Al", "Al", "Al", "Al", "Al", "Al", "Al", "Al", "N", "N", "N", "N", "N", "N", "N", "N", "Al", "Al", "Al", "Al", "Al", "Al", "Al", "Al", "N", "N", "N", "N", "N", "N", "N", "N", "Al", "Al", "Al", "Al", "Al", "Al", "Al", "Al", "N", "N", "N", "N", "N", "N", "N", "N", "Al", "Al", "Al", "Al", "Al", "Al", "Al", "Al", "N", "N", "N", "N", "N", "N", "N", "N", "Al", "Al", "Al", "Al", "Al", "Al", "Al", "Al", "N", "N", "N", "N", "N", "N", "N", "N", "Al", "Al", "Al", "Al", "Al", "Al", "Al", "Al", "N", "N", "N", "N", "N", "N", "N", "N", "Al", "Al", "Al", "Al", "Al", "Al", "Al", "Al", "N", "N", "N", "N", "N", "N", "N", "N", "Ag", "Ag", "Ag", "Ag", "Ag", "Ag", "Ag", "Ag", "Ag", "Ag", "Ag", "Ag", "Ag", "Ag", "Ag", "Ag", "Ag", "Ag", "Ag", "Ag", "Ag", "Ag", "Ag", "Ag", "Ag", "Ag", "Ag", "Ag", "Ag", "Ag", "Ag", "Ag", "Ag"], "cartesian_positions_angstrom": [[-7.055, -5.498, -14.973], [-6.117, -2.818, -14.956], [-0.233, -0.114, -14.945], [-5.19, -0.132, -14.915], [-4.265, 2.563, -14.912], [-8.599, -2.042, -13.532], [-9.532, -4.723, -13.5], [-4.555, -4.744, -13.488], [-3.616, -2.047, -13.453], [-2.705, 0.654, -13.409], [-7.009, -4.072, -12.495], [-7.922, -6.714, -12.489], [-4.191, 4.025, -12.467], [-5.164, 1.273, -12.445], [-6.082, -1.441, -12.45], [-3.084, -0.011, -10.318], [-4.684, -2.69, -10.29], [-6.244, -5.38, -10.272], [-9.276, -5.4, -10.286], [-7.73, -2.7, -10.247], [-0.015, 0.001, -10.228], [-4.668, 2.698, -10.204], [-6.204, 0.007, -10.209], [-4.671, -4.482, -9.712], [-9.295, -1.803, -9.713], [-3.072, 3.57, -9.697], [-3.136, -1.792, -9.69], [-4.629, 0.889, -9.668], [-1.574, 0.894, -9.647], [-6.206, -1.787, -9.623], [-7.777, -4.481, -9.622], [-4.665, -4.479, -7.75], [-9.31, -1.793, -7.749], [-3.118, -1.789, -7.744], [-3.092, 3.583, -7.74], [-4.648, 0.894, -7.727], [-1.562, 0.896, -7.727], [-7.769, -4.484, -7.71], [-6.21, -1.793, -7.705], [-4.658, 2.696, -7.203], [-10.866, -2.69, -7.199], [-6.213, 0.01, -7.188], [-6.207, -5.384, -7.188], [-4.657, -2.695, -7.178], [-7.767, -2.688, -7.171], [-3.107, -0.006, -7.171], [-1.555, 2.685, -7.167], [-7.766, -2.689, -5.254], [-6.212, 0.004, -5.261], [-4.658, 2.692, -5.267], [-6.209, -5.382, -5.261], [-4.656, -2.693, -5.257], [-3.105, -0.003, -5.255], [-9.318, -5.382, -5.253], [0.003, -0.0, -5.266], [-9.319, -1.794, -4.693], [-4.66, -4.485, -4.692], [-3.105, -1.796, -4.694], [-7.763, -4.484, -4.695], [-6.211, -1.791, -4.697], [-4.659, 0.899, -4.698], [-3.108, 3.587, -4.696], [-1.551, 0.893, -4.694], [-9.318, -1.793, -2.781], [-4.659, -4.483, -2.781], [-3.106, -1.793, -2.781], [-7.765, -4.483, -2.781], [-6.212, -1.793, -2.781], [-4.659, 0.897, -2.781], [-3.106, 3.586, -2.781], [-1.553, 0.897, -2.781], [-7.765, -2.69, -2.193], [-6.212, 0.0, -2.193], [-4.659, 2.69, -2.193], [-6.212, -5.38, -2.193], [-4.659, -2.69, -2.193], [-3.106, 0.0, -2.193], [-9.318, -5.38, -2.193], [0.0, 0.0, -2.193], [-7.765, -2.69, -0.294], [-6.212, 0.0, -0.294], [-4.659, 2.69, -0.294], [-6.212, -5.38, -0.294], [-4.659, -2.69, -0.294], [-3.106, 0.0, -0.294], [-9.318, -5.38, -0.294], [0.0, 0.0, -0.294], [-9.318, -1.793, 0.294], [-4.659, -4.483, 0.294], [-3.106, -1.793, 0.294], [-7.765, -4.483, 0.294], [-6.212, -1.793, 0.294], [-4.659, 0.897, 0.294], [-3.106, 3.586, 0.294], [-1.553, 0.897, 0.294], [-9.318, -1.793, 2.193], [-4.659, -4.483, 2.193], [-3.106, -1.793, 2.193], [-7.765, -4.483, 2.193], [-6.212, -1.793, 2.193], [-4.659, 0.897, 2.193], [-3.106, 3.586, 2.193], [-1.553, 0.897, 2.193], [-7.765, -2.69, 2.781], [-6.212, 0.0, 2.781], [-4.659, 2.69, 2.781], [-6.212, -5.38, 2.781], [-4.659, -2.69, 2.781], [-3.106, 0.0, 2.781], [-9.318, -5.38, 2.781], [0.0, 0.0, 2.781], [-7.766, -2.69, 4.688], [-6.211, -0.0, 4.69], [-4.658, 2.69, 4.693], [-6.209, -5.38, 4.694], [-4.657, -2.691, 4.691], [-3.105, -0.001, 4.688], [-9.318, -5.38, 4.687], [0.002, -0.0, 4.695], [-9.315, -1.794, 5.268], [-4.655, -4.482, 5.269], [-3.106, -1.792, 5.266], [-7.767, -4.484, 5.259], [-6.213, -1.795, 5.26], [-4.658, 0.894, 5.263], [-3.104, 3.583, 5.266], [-1.554, 0.898, 5.262], [-7.768, -4.482, 7.169], [-6.212, -1.796, 7.17], [-1.556, 0.901, 7.175], [-4.656, 0.891, 7.176], [-3.105, -1.788, 7.183], [-3.103, 3.581, 7.183], [-9.314, -1.795, 7.188], [-4.655, -4.48, 7.189], [-0.008, -0.001, 7.721], [-6.219, -5.374, 7.724], [-4.661, 2.683, 7.73], [-4.661, -2.681, 7.74], [-6.206, -0.009, 7.739], [-7.756, -2.696, 7.746], [-3.103, 0.004, 7.753], [-9.31, -5.381, 7.753], [-0.013, -0.0, 9.638], [-6.226, -5.37, 9.645], [-4.66, 2.679, 9.651], [-4.667, -2.68, 9.67], [-6.2, -0.016, 9.669], [-7.747, -2.701, 9.683], [-3.1, 0.004, 9.691], [-9.302, -5.383, 9.695], [-9.32, -1.795, 10.084], [-4.656, -4.487, 10.102], [-3.11, 3.586, 10.126], [-3.101, -1.799, 10.156], [-4.66, 0.896, 10.189], [-1.546, 0.892, 10.208], [-6.211, -1.794, 10.232], [-7.759, -4.484, 10.237], [-9.329, -1.767, 12.215], [-4.649, -4.576, 12.237], [-3.119, 3.692, 12.281], [-3.102, -1.937, 12.326], [-4.666, 1.002, 12.399], [-1.529, 0.803, 12.435], [-6.264, -1.755, 12.5], [-7.754, -4.485, 12.512], [-4.625, -3.086, 14.46], [-9.601, -3.211, 14.458], [-2.773, 2.183, 14.479], [-8.703, -0.44, 14.473], [-3.653, -0.447, 14.496], [-6.147, 0.177, 15.434], [-5.2, 2.856, 15.492], [-7.091, -2.512, 15.465], [-1.142, 0.166, 15.512], [-8.019, -5.213, 15.53], [-3.626, 0.942, 16.954], [-2.689, 3.622, 16.947], [-4.572, -1.735, 16.936], [-9.519, -1.756, 16.93], [-5.493, -4.425, 16.926], [-1.087, 1.597, 18.125], [-7.928, -3.778, 18.127], [-2.029, -1.094, 18.102], [-7.012, -1.087, 18.105], [-6.08, 1.598, 18.092], [-6.33, -5.729, 19.493], [-5.411, -3.039, 19.484], [-10.356, -3.041, 19.484], [-4.476, -0.347, 19.468], [-3.528, 2.342, 19.474]]}, "structure_relaxed_in_r2scan": {"lattice_angstrom": [[-3.106, 5.38, 0.0], [-7.765, -8.069, 0.0], [4.221, 3.072, 35.602]], "species": ["Ag", "Ag", "Ag", "Ag", "Ag", "Ag", "Ag", "Ag", "Ag", "Ag", "Ag", "Ag", "Ag", "Ag", "Ag", "Al", "Al", "Al", "Al", "Al", "Al", "Al", "Al", "N", "N", "N", "N", "N", "N", "N", "N", "Al", "Al", "Al", "Al", "Al", "Al", "Al", "Al", "N", "N", "N", "N", "N", "N", "N", "N", "Al", "Al", "Al", "Al", "Al", "Al", "Al", "Al", "N", "N", "N", "N", "N", "N", "N", "N", "Al", "Al", "Al", "Al", "Al", "Al", "Al", "Al", "N", "N", "N", "N", "N", "N", "N", "N", "Al", "Al", "Al", "Al", "Al", "Al", "Al", "Al", "N", "N", "N", "N", "N", "N", "N", "N", "Al", "Al", "Al", "Al", "Al", "Al", "Al", "Al", "N", "N", "N", "N", "N", "N", "N", "N", "Al", "Al", "Al", "Al", "Al", "Al", "Al", "Al", "N", "N", "N", "N", "N", "N", "N", "N", "Al", "Al", "Al", "Al", "Al", "Al", "Al", "Al", "N", "N", "N", "N", "N", "N", "N", "N", "Al", "Al", "Al", "Al", "Al", "Al", "Al", "Al", "N", "N", "N", "N", "N", "N", "N", "N", "Ag", "Ag", "Ag", "Ag", "Ag", "Ag", "Ag", "Ag", "Ag", "Ag", "Ag", "Ag", "Ag", "Ag", "Ag", "Ag", "Ag", "Ag", "Ag", "Ag", "Ag", "Ag", "Ag", "Ag", "Ag", "Ag", "Ag", "Ag", "Ag", "Ag", "Ag", "Ag", "Ag"], "cartesian_positions_angstrom": [[-7.073, -5.467, -15.006], [-6.134, -2.794, -14.995], [-0.246, -0.075, -14.984], [-5.2, -0.11, -14.969], [-4.278, 2.597, -14.961], [-8.591, -2.021, -13.557], [-9.526, -4.696, -13.562], [-4.537, -4.73, -13.524], [-3.601, -2.032, -13.49], [-2.68, 0.679, -13.497], [-6.99, -4.064, -12.508], [-7.92, -6.69, -12.5], [-4.191, 4.039, -12.501], [-5.129, 1.263, -12.49], [-6.057, -1.446, -12.484], [-3.096, -0.015, -10.256], [-4.699, -2.682, -10.275], [-6.251, -5.378, -10.279], [-9.267, -5.408, -10.253], [-7.725, -2.697, -10.256], [-0.015, -0.008, -10.264], [-4.664, 2.693, -10.252], [-6.202, 0.01, -10.252], [-4.674, -4.483, -9.708], [-9.3, -1.805, -9.709], [-3.07, 3.564, -9.689], [-3.133, -1.804, -9.681], [-4.637, 0.892, -9.648], [-1.57, 0.882, -9.637], [-6.215, -1.778, -9.608], [-7.776, -4.478, -9.608], [-4.665, -4.483, -7.763], [-9.31, -1.797, -7.765], [-3.117, -1.797, -7.748], [-3.094, 3.58, -7.754], [-4.654, 0.896, -7.731], [-1.559, 0.892, -7.725], [-7.768, -4.482, -7.711], [-6.214, -1.788, -7.711], [-4.658, 2.697, -7.19], [-10.864, -2.693, -7.191], [-6.216, 0.012, -7.175], [-6.207, -5.387, -7.182], [-4.66, -2.697, -7.173], [-7.769, -2.686, -7.162], [-3.109, -0.009, -7.167], [-1.555, 2.683, -7.162], [-7.768, -2.688, -5.252], [-6.215, 0.006, -5.259], [-4.659, 2.693, -5.266], [-6.209, -5.383, -5.262], [-4.659, -2.694, -5.258], [-3.107, -0.004, -5.255], [-9.32, -5.382, -5.252], [0.004, -0.002, -5.266], [-9.321, -1.794, -4.692], [-4.662, -4.484, -4.692], [-3.107, -1.797, -4.694], [-7.764, -4.485, -4.697], [-6.211, -1.791, -4.697], [-4.659, 0.899, -4.698], [-3.108, 3.587, -4.696], [-1.552, 0.892, -4.696], [-9.318, -1.793, -2.781], [-4.659, -4.483, -2.781], [-3.106, -1.793, -2.781], [-7.765, -4.483, -2.781], [-6.212, -1.793, -2.781], [-4.659, 0.897, -2.781], [-3.106, 3.586, -2.781], [-1.553, 0.897, -2.781], [-7.765, -2.69, -2.193], [-6.212, 0.0, -2.193], [-4.659, 2.69, -2.193], [-6.212, -5.38, -2.193], [-4.659, -2.69, -2.193], [-3.106, 0.0, -2.193], [-9.318, -5.38, -2.193], [0.0, 0.0, -2.193], [-7.765, -2.69, -0.294], [-6.212, 0.0, -0.294], [-4.659, 2.69, -0.294], [-6.212, -5.38, -0.294], [-4.659, -2.69, -0.294], [-3.106, 0.0, -0.294], [-9.318, -5.38, -0.294], [0.0, 0.0, -0.294], [-9.318, -1.793, 0.294], [-4.659, -4.483, 0.294], [-3.106, -1.793, 0.294], [-7.765, -4.483, 0.294], [-6.212, -1.793, 0.294], [-4.659, 0.897, 0.294], [-3.106, 3.586, 0.294], [-1.553, 0.897, 0.294], [-9.318, -1.793, 2.193], [-4.659, -4.483, 2.193], [-3.106, -1.793, 2.193], [-7.765, -4.483, 2.193], [-6.212, -1.793, 2.193], [-4.659, 0.897, 2.193], [-3.106, 3.586, 2.193], [-1.553, 0.897, 2.193], [-7.765, -2.69, 2.781], [-6.212, 0.0, 2.781], [-4.659, 2.69, 2.781], [-6.212, -5.38, 2.781], [-4.659, -2.69, 2.781], [-3.106, 0.0, 2.781], [-9.318, -5.38, 2.781], [0.0, 0.0, 2.781], [-7.765, -2.69, 4.69], [-6.212, -0.001, 4.692], [-4.658, 2.689, 4.695], [-6.21, -5.38, 4.695], [-4.657, -2.691, 4.693], [-3.105, -0.001, 4.69], [-9.318, -5.38, 4.689], [0.002, -0.0, 4.696], [-9.315, -1.794, 5.266], [-4.657, -4.483, 5.266], [-3.106, -1.792, 5.263], [-7.766, -4.483, 5.258], [-6.212, -1.795, 5.258], [-4.658, 0.894, 5.26], [-3.104, 3.584, 5.263], [-1.554, 0.898, 5.259], [-7.766, -4.483, 7.168], [-6.211, -1.797, 7.169], [-1.555, 0.899, 7.171], [-4.657, 0.89, 7.172], [-3.106, -1.791, 7.178], [-3.102, 3.58, 7.178], [-9.313, -1.795, 7.184], [-4.655, -4.482, 7.184], [-0.005, -0.001, 7.724], [-6.216, -5.374, 7.731], [-4.659, 2.683, 7.73], [-4.66, -2.684, 7.744], [-6.206, -0.008, 7.741], [-7.756, -2.696, 7.75], [-3.102, 0.003, 7.752], [-9.31, -5.381, 7.755], [-0.013, 0.0, 9.634], [-6.225, -5.369, 9.648], [-4.663, 2.681, 9.645], [-4.667, -2.68, 9.669], [-6.203, -0.014, 9.662], [-7.75, -2.701, 9.68], [-3.103, 0.003, 9.682], [-9.304, -5.383, 9.69], [-9.322, -1.795, 10.098], [-4.658, -4.486, 10.12], [-3.112, 3.585, 10.133], [-3.102, -1.797, 10.164], [-4.662, 0.897, 10.19], [-1.548, 0.892, 10.21], [-6.213, -1.794, 10.235], [-7.761, -4.485, 10.244], [-9.339, -1.758, 12.218], [-4.574, -4.591, 12.25], [-3.136, 3.705, 12.274], [-3.084, -1.94, 12.324], [-4.655, 1.01, 12.378], [-1.572, 0.786, 12.416], [-6.246, -1.752, 12.471], [-7.775, -4.491, 12.492], [-4.647, -3.058, 14.439], [-9.6, -3.201, 14.446], [-2.772, 2.201, 14.459], [-8.717, -0.416, 14.456], [-3.67, -0.424, 14.466], [-6.17, 0.184, 15.365], [-5.222, 2.86, 15.439], [-7.11, -2.498, 15.444], [-1.158, 0.17, 15.477], [-8.031, -5.204, 15.523], [-3.633, 0.951, 16.916], [-2.7, 3.626, 16.92], [-4.576, -1.722, 16.899], [-9.526, -1.756, 16.904], [-5.492, -4.421, 16.893], [-1.084, 1.588, 18.098], [-7.918, -3.784, 18.105], [-2.028, -1.1, 18.071], [-7.0, -1.089, 18.08], [-6.071, 1.594, 18.056], [-6.308, -5.742, 19.457], [-5.389, -3.047, 19.444], [-10.342, -3.053, 19.456], [-4.461, -0.353, 19.436], [-3.518, 2.332, 19.445]]}}, {"contact_face": "(111)", "contact_strains_percent": [7.0, 7.0], "area_angstrom2": 58.5, "formula": "Ag42Al63N63", "electron_barrier_eV": 5.02, "hole_barrier_eV": 0.58, "interface_energy_J_per_m2": 2.25, "rough_electron_barrier_at_the_opposite_face_eV": 1.85, "k_mesh": [4, 4, 1], "largest_force_eV_per_angstrom": 0.102, "relaxation_settled": true, "thickest_mixed_layer_angstrom": 0.0, "contact_atoms": 42, "contact_atoms_over_3.6_angstrom_from_the_semiconductors": 28, "structure_from_the_learned_potential": {"lattice_angstrom": [[6.212, 5.38, 0.0], [-7.765, 2.69, 0.0], [0.906, -1.002, 36.415]], "species": ["Ag", "Ag", "Ag", "Ag", "Ag", "Ag", "Ag", "Ag", "Ag", "Ag", "Ag", "Ag", "Ag", "Ag", "Al", "Al", "Al", "Al", "Al", "Al", "Al", "N", "N", "N", "N", "N", "N", "N", "Al", "Al", "Al", "Al", "Al", "Al", "Al", "N", "N", "N", "N", "N", "N", "N", "Al", "Al", "Al", "Al", "Al", "Al", "Al", "N", "N", "N", "N", "N", "N", "N", "Al", "Al", "Al", "Al", "Al", "Al", "Al", "N", "N", "N", "N", "N", "N", "N", "Al", "Al", "Al", "Al", "Al", "Al", "Al", "N", "N", "N", "N", "N", "N", "N", "Al", "Al", "Al", "Al", "Al", "Al", "Al", "N", "N", "N", "N", "N", "N", "N", "Al", "Al", "Al", "Al", "Al", "Al", "Al", "N", "N", "N", "N", "N", "N", "N", "Al", "Al", "Al", "Al", "Al", "Al", "Al", "N", "N", "N", "N", "N", "N", "N", "Al", "Al", "Al", "Al", "Al", "Al", "Al", "N", "N", "N", "N", "N", "N", "N", "Ag", "Ag", "Ag", "Ag", "Ag", "Ag", "Ag", "Ag", "Ag", "Ag", "Ag", "Ag", "Ag", "Ag", "Ag", "Ag", "Ag", "Ag", "Ag", "Ag", "Ag", "Ag", "Ag", "Ag", "Ag", "Ag", "Ag", "Ag"], "cartesian_positions_angstrom": [[-1.573, 0.885, -15.053], [1.369, 2.157, -14.985], [-4.107, 2.82, -14.985], [-3.511, 5.824, -15.02], [1.809, 5.201, -14.916], [-1.094, 3.856, -14.916], [-0.8, 7.078, -14.946], [-2.469, 2.366, -12.719], [3.807, 4.751, -12.728], [0.161, 0.932, -12.726], [0.887, 6.867, -12.683], [0.792, 3.847, -12.664], [-1.757, 5.446, -12.683], [-4.669, 4.493, -12.668], [-0.001, 5.38, -10.31], [1.57, 2.673, -10.284], [-3.128, 5.375, -10.285], [-4.65, 2.71, -10.289], [-0.004, 0.002, -10.223], [-1.551, 2.68, -10.224], [3.113, 5.385, -10.219], [-1.559, 6.27, -9.698], [0.008, 3.583, -9.7], [1.552, 6.283, -9.699], [3.102, 3.586, -9.661], [-3.103, 3.589, -9.663], [-6.207, 3.583, -9.663], [-1.55, 0.894, -9.633], [-1.555, 6.27, -7.747], [0.008, 3.589, -7.747], [1.548, 6.282, -7.747], [3.105, 3.584, -7.731], [-6.208, 3.587, -7.733], [-3.106, 3.59, -7.733], [-1.552, 0.897, -7.712], [0.001, 5.38, -7.191], [-3.105, 5.381, -7.179], [-1.549, 8.062, -7.183], [3.099, 5.38, -7.184], [-4.656, 2.689, -7.179], [-1.546, 2.696, -7.183], [1.552, 2.69, -7.18], [-4.657, 2.689, -5.258], [-3.104, 5.38, -5.259], [-1.55, 2.694, -5.259], [0.001, 5.38, -5.263], [0.003, -0.004, -5.259], [1.552, 2.689, -5.258], [3.102, 5.379, -5.259], [-6.212, 3.585, -4.692], [3.105, 3.586, -4.692], [-3.105, 3.586, -4.692], [-1.552, 6.274, -4.691], [-1.553, 0.896, -4.698], [0.001, 3.587, -4.691], [1.552, 6.276, -4.691], [-6.212, 3.586, -2.781], [3.106, 3.586, -2.781], [-3.106, 3.586, -2.781], [-1.553, 6.276, -2.781], [-1.553, 0.897, -2.781], [0.0, 3.586, -2.781], [1.553, 6.276, -2.781], [-4.659, 2.69, -2.193], [-3.106, 5.38, -2.193], [-1.553, 2.69, -2.193], [0.0, 5.38, -2.193], [0.0, 0.0, -2.193], [1.553, 2.69, -2.193], [3.106, 5.38, -2.193], [-4.659, 2.69, -0.294], [-3.106, 5.38, -0.294], [-1.553, 2.69, -0.294], [0.0, 5.38, -0.294], [0.0, 0.0, -0.294], [1.553, 2.69, -0.294], [3.106, 5.38, -0.294], [-6.212, 3.586, 0.294], [3.106, 3.586, 0.294], [-3.106, 3.586, 0.294], [-1.553, 6.276, 0.294], [-1.553, 0.897, 0.294], [0.0, 3.586, 0.294], [1.553, 6.276, 0.294], [-6.212, 3.586, 2.193], [3.106, 3.586, 2.193], [-3.106, 3.586, 2.193], [-1.553, 6.276, 2.193], [-1.553, 0.897, 2.193], [0.0, 3.586, 2.193], [1.553, 6.276, 2.193], [-4.659, 2.69, 2.781], [-3.106, 5.38, 2.781], [-1.553, 2.69, 2.781], [0.0, 5.38, 2.781], [0.0, 0.0, 2.781], [1.553, 2.69, 2.781], [3.106, 5.38, 2.781], [-4.658, 2.69, 4.692], [-3.105, 5.379, 4.692], [-1.552, 2.69, 4.692], [0.001, 5.38, 4.692], [0.0, 0.0, 4.692], [1.554, 2.69, 4.693], [3.107, 5.379, 4.692], [-6.212, 3.585, 5.264], [3.107, 3.586, 5.264], [-3.106, 3.585, 5.265], [-1.553, 6.276, 5.262], [-1.554, 0.896, 5.264], [0.0, 3.586, 5.264], [1.554, 6.276, 5.265], [-1.552, 6.276, 7.175], [-6.212, 3.585, 7.18], [3.108, 3.586, 7.179], [0.0, 3.587, 7.18], [-3.105, 3.584, 7.181], [-1.555, 0.897, 7.181], [1.556, 6.278, 7.182], [1.554, 2.689, 7.732], [6.209, 5.378, 7.734], [0.001, 5.383, 7.734], [-3.103, 5.378, 7.734], [-1.551, 2.69, 7.744], [-4.659, 2.691, 7.743], [3.105, 5.378, 7.744], [1.555, 2.687, 9.658], [6.207, 5.374, 9.66], [0.003, 5.385, 9.66], [-3.099, 5.374, 9.66], [-1.546, 2.689, 9.678], [-4.661, 2.692, 9.678], [3.106, 5.372, 9.679], [0.009, 3.592, 10.162], [-6.22, 3.585, 10.164], [3.11, 3.574, 10.165], [-1.552, 6.274, 10.167], [-3.103, 3.583, 10.175], [-1.554, 0.893, 10.176], [1.555, 6.278, 10.176], [0.233, 3.862, 12.322], [-6.562, 3.63, 12.326], [3.22, 3.245, 12.326], [-1.682, 0.913, 12.367], [1.613, 6.384, 12.368], [-3.037, 3.495, 12.367], [-1.558, 6.273, 12.365], [0.117, 5.938, 14.66], [5.696, 5.235, 14.643], [-2.676, 5.002, 14.668], [-3.123, 1.827, 14.686], [2.474, 4.297, 14.678], [-5.318, 3.886, 14.694], [-0.259, 2.731, 14.699], [4.389, 3.929, 16.884], [-0.897, 4.543, 16.922], [-6.58, 2.363, 16.886], [1.563, 2.757, 16.948], [1.917, 5.838, 16.98], [-3.707, 3.501, 16.994], [-1.35, 1.475, 16.955], [-1.555, 6.29, 19.104], [0.858, 4.376, 19.258], [-4.933, 2.11, 19.216], [-4.406, 5.222, 19.187], [3.717, 5.53, 19.188], [-1.942, 3.15, 19.213], [0.484, 1.302, 19.165]]}, "structure_relaxed_in_r2scan": {"lattice_angstrom": [[6.212, 5.38, 0.0], [-7.765, 2.69, 0.0], [0.888, -0.934, 36.203]], "species": ["Ag", "Ag", "Ag", "Ag", "Ag", "Ag", "Ag", "Ag", "Ag", "Ag", "Ag", "Ag", "Ag", "Ag", "Al", "Al", "Al", "Al", "Al", "Al", "Al", "N", "N", "N", "N", "N", "N", "N", "Al", "Al", "Al", "Al", "Al", "Al", "Al", "N", "N", "N", "N", "N", "N", "N", "Al", "Al", "Al", "Al", "Al", "Al", "Al", "N", "N", "N", "N", "N", "N", "N", "Al", "Al", "Al", "Al", "Al", "Al", "Al", "N", "N", "N", "N", "N", "N", "N", "Al", "Al", "Al", "Al", "Al", "Al", "Al", "N", "N", "N", "N", "N", "N", "N", "Al", "Al", "Al", "Al", "Al", "Al", "Al", "N", "N", "N", "N", "N", "N", "N", "Al", "Al", "Al", "Al", "Al", "Al", "Al", "N", "N", "N", "N", "N", "N", "N", "Al", "Al", "Al", "Al", "Al", "Al", "Al", "N", "N", "N", "N", "N", "N", "N", "Al", "Al", "Al", "Al", "Al", "Al", "Al", "N", "N", "N", "N", "N", "N", "N", "Ag", "Ag", "Ag", "Ag", "Ag", "Ag", "Ag", "Ag", "Ag", "Ag", "Ag", "Ag", "Ag", "Ag", "Ag", "Ag", "Ag", "Ag", "Ag", "Ag", "Ag", "Ag", "Ag", "Ag", "Ag", "Ag", "Ag", "Ag"], "cartesian_positions_angstrom": [[-1.592, 0.84, -15.002], [1.393, 2.12, -14.92], [-4.115, 2.788, -14.924], [-3.485, 5.796, -14.967], [1.827, 5.161, -14.847], [-1.104, 3.803, -14.836], [-0.796, 7.09, -14.91], [-2.471, 2.376, -12.702], [3.785, 4.734, -12.702], [0.14, 0.937, -12.717], [0.897, 6.876, -12.665], [0.722, 3.836, -12.64], [-1.734, 5.546, -12.667], [-4.664, 4.52, -12.619], [0.002, 5.384, -10.311], [1.567, 2.679, -10.291], [-3.129, 5.381, -10.289], [-4.65, 2.706, -10.3], [-0.003, -0.008, -10.23], [-1.545, 2.681, -10.236], [3.113, 5.382, -10.212], [-1.557, 6.268, -9.678], [0.006, 3.587, -9.682], [1.555, 6.283, -9.68], [3.1, 3.587, -9.646], [-3.1, 3.592, -9.665], [-6.21, 3.582, -9.666], [-1.548, 0.894, -9.636], [-1.554, 6.268, -7.752], [0.006, 3.589, -7.754], [1.549, 6.282, -7.753], [3.104, 3.583, -7.735], [-6.209, 3.587, -7.746], [-3.106, 3.589, -7.747], [-1.55, 0.896, -7.722], [0.001, 5.38, -7.183], [-3.105, 5.379, -7.174], [-1.548, 8.063, -7.179], [3.101, 5.381, -7.178], [-4.657, 2.69, -7.178], [-1.549, 2.695, -7.18], [1.55, 2.688, -7.174], [-4.659, 2.69, -5.263], [-3.105, 5.379, -5.261], [-1.552, 2.693, -5.263], [0.0, 5.379, -5.265], [0.002, -0.003, -5.262], [1.552, 2.689, -5.261], [3.103, 5.38, -5.261], [-6.212, 3.586, -4.694], [3.106, 3.586, -4.695], [-3.106, 3.585, -4.694], [-1.552, 6.275, -4.694], [-1.552, 0.896, -4.698], [0.0, 3.587, -4.694], [1.552, 6.277, -4.694], [-6.212, 3.586, -2.781], [3.106, 3.586, -2.781], [-3.106, 3.586, -2.781], [-1.553, 6.276, -2.781], [-1.553, 0.897, -2.781], [0.0, 3.586, -2.781], [1.553, 6.276, -2.781], [-4.659, 2.69, -2.193], [-3.106, 5.38, -2.193], [-1.553, 2.69, -2.193], [0.0, 5.38, -2.193], [0.0, 0.0, -2.193], [1.553, 2.69, -2.193], [3.106, 5.38, -2.193], [-4.659, 2.69, -0.294], [-3.106, 5.38, -0.294], [-1.553, 2.69, -0.294], [0.0, 5.38, -0.294], [0.0, 0.0, -0.294], [1.553, 2.69, -0.294], [3.106, 5.38, -0.294], [-6.212, 3.586, 0.294], [3.106, 3.586, 0.294], [-3.106, 3.586, 0.294], [-1.553, 6.276, 0.294], [-1.553, 0.897, 0.294], [0.0, 3.586, 0.294], [1.553, 6.276, 0.294], [-6.212, 3.586, 2.193], [3.106, 3.586, 2.193], [-3.106, 3.586, 2.193], [-1.553, 6.276, 2.193], [-1.553, 0.897, 2.193], [0.0, 3.586, 2.193], [1.553, 6.276, 2.193], [-4.659, 2.69, 2.781], [-3.106, 5.38, 2.781], [-1.553, 2.69, 2.781], [0.0, 5.38, 2.781], [0.0, 0.0, 2.781], [1.553, 2.69, 2.781], [3.106, 5.38, 2.781], [-4.658, 2.688, 4.693], [-3.105, 5.378, 4.694], [-1.552, 2.689, 4.693], [0.002, 5.379, 4.694], [0.001, -0.0, 4.694], [1.554, 2.689, 4.694], [3.107, 5.379, 4.693], [-6.21, 3.585, 5.266], [3.107, 3.586, 5.265], [-3.105, 3.584, 5.267], [-1.552, 6.276, 5.263], [-1.553, 0.896, 5.267], [0.0, 3.586, 5.265], [1.556, 6.276, 5.267], [-1.551, 6.275, 7.176], [-6.21, 3.584, 7.181], [3.108, 3.585, 7.18], [0.002, 3.585, 7.18], [-3.104, 3.582, 7.182], [-1.554, 0.896, 7.183], [1.557, 6.277, 7.183], [1.556, 2.688, 7.742], [6.21, 5.378, 7.744], [0.003, 5.38, 7.743], [-3.102, 5.376, 7.744], [-1.55, 2.688, 7.756], [-4.657, 2.691, 7.757], [3.107, 5.376, 7.757], [1.556, 2.686, 9.662], [6.209, 5.376, 9.663], [0.004, 5.385, 9.66], [-3.098, 5.374, 9.661], [-1.543, 2.688, 9.684], [-4.662, 2.694, 9.687], [3.105, 5.37, 9.687], [0.01, 3.592, 10.182], [-6.219, 3.586, 10.188], [3.112, 3.574, 10.188], [-1.55, 6.274, 10.174], [-3.1, 3.584, 10.197], [-1.553, 0.892, 10.196], [1.555, 6.278, 10.197], [0.322, 3.904, 12.321], [-6.66, 3.682, 12.331], [3.248, 3.109, 12.324], [-1.73, 0.855, 12.374], [1.594, 6.436, 12.373], [-2.954, 3.46, 12.376], [-1.539, 6.255, 12.348], [0.104, 5.943, 14.64], [5.694, 5.207, 14.615], [-2.636, 5.006, 14.642], [-3.139, 1.79, 14.678], [2.41, 4.298, 14.596], [-5.274, 3.944, 14.626], [-0.248, 2.656, 14.623], [4.332, 3.934, 16.803], [-0.87, 4.498, 16.852], [-6.557, 2.407, 16.811], [1.563, 2.747, 16.878], [1.894, 5.826, 16.902], [-3.693, 3.524, 16.912], [-1.351, 1.467, 16.882], [-1.566, 6.289, 18.968], [0.856, 4.395, 19.17], [-4.933, 2.132, 19.091], [-4.41, 5.235, 19.087], [3.692, 5.558, 19.08], [-1.933, 3.152, 19.109], [0.484, 1.319, 19.075]]}}], "notes_on_the_results": {"notes": ["at hole barriers under 0.66 eV the Fermi level is inside r²SCAN's own valence band, whose holes may hold the barrier up", "in cell 2 the thin contact has sheared, changed its structure or lost its order, as most atoms in its middle have left its crystal's sites, and the interface energy includes what that gained"]}, "run_times": ["structure search with the learned potential PET-MAD, 5 runs (72 to 192 atoms): 531 to 1,214 s each on 16 vCPUs (AMD EPYC).", "r²SCAN relaxation in our DFT code, 4 runs (72 to 192 atoms): 88 to 249 s each on 16 vCPUs (AMD EPYC, Intel Xeon).", "r²SCAN single point in our DFT code (72 atoms): 105 s on 16 vCPUs (AMD EPYC).", "r²SCAN single point in our DFT code, 3 runs (119 to 192 atoms): 100 to 427 s each on 16 vCPUs (AMD EPYC, Intel Xeon)."]}